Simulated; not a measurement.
{"material": "amorphous As₅Te₅₈S₃₇", "nominal_atomic_percent": {"As": 5.0, "S": 37.0, "Te": 58.0}, "how_its_cells_were_made": "A learned potential (a NEP) cooled 6 melts of about 100 atoms (starting temperature 1200 K) at 0.7 K/ps, under 0.3 GPa, and another, PET-MAD, annealed them. VASP, in r²SCAN+rVV10 without spin, then relaxed each glass's atoms and volume at 0 K. The melts were cooled under a load, which was chosen to bring six trial glasses near their measured densities. So fast a quench leaves more disorder than a real glass has, and the composition may really crystallise or unmix.", "cell": "Number 4 of 5. One cell's values scatter about the glass's.", "atoms_in_the_cell": {"As": 4, "S": 37, "Te": 58}, "structure": {"method": "A learned potential's quench, last relaxed in r²SCAN+rVV10 by our DFT code.", "cubic_cell_side_angstrom": 14.741, "positions_angstrom": {"As": [[4.28, 9.16, 13.68], [2.11, 10.97, 1.3], [12.77, 7.11, 10.42], [1.83, 4.82, 12.42]], "S": [[6.37, 10.21, 13.65], [9.15, 9.63, 7.33], [14.7, 3.73, 13.12], [6.94, 2.83, 12.9], [10.82, 8.47, 10.25], [1.45, 5.98, 10.48], [13.18, 3.77, 5.49], [8.39, 2.0, 11.6], [10.87, 1.81, 9.25], [1.0, 12.54, 9.23], [0.53, 0.21, 1.79], [7.51, 6.87, 8.96], [2.33, 2.15, 4.77], [10.7, 3.79, 8.81], [3.19, 1.52, 8.18], [10.89, 9.83, 11.73], [10.11, 13.75, 12.58], [4.12, 11.48, 2.26], [10.15, 14.19, 14.58], [4.95, 5.7, 11.96], [0.07, 7.35, 7.51], [3.81, 9.37, 11.43], [5.31, 8.47, 10.43], [5.81, 4.61, 6.57], [8.81, 6.26, 7.52], [1.9, 8.85, 2.04], [2.84, 10.87, 13.87], [13.71, 0.94, 0.67], [1.86, 6.62, 13.8], [10.21, 11.38, 7.27], [5.88, 10.46, 5.0], [5.36, 5.44, 13.9], [14.1, 8.2, 11.76], [2.68, 1.55, 13.9], [6.4, 11.39, 12.0], [4.38, 9.1, 5.18], [13.14, 8.14, 8.38]], "Te": [[13.22, 11.83, 1.69], [10.57, 0.68, 2.99], [14.71, 0.74, 4.78], [8.37, 7.22, 13.1], [14.13, 7.23, 3.61], [0.45, 13.78, 12.86], [7.95, 14.37, 11.65], [5.28, 6.55, 7.86], [8.42, 3.87, 7.74], [7.04, 13.2, 2.39], [13.35, 11.72, 12.34], [3.28, 5.45, 0.66], [3.4, 13.51, 3.35], [14.29, 0.91, 7.6], [11.0, 10.83, 2.94], [8.07, 9.3, 5.08], [9.3, 12.71, 9.2], [11.47, 0.71, 7.07], [9.99, 4.63, 3.28], [13.76, 11.39, 6.55], [8.56, 1.0, 5.59], [6.92, 0.59, 7.95], [6.65, 12.31, 8.42], [10.21, 7.33, 2.5], [3.35, 13.05, 6.15], [13.12, 5.35, 14.05], [13.44, 0.71, 11.43], [12.4, 13.83, 4.48], [5.79, 3.97, 2.7], [3.93, 0.49, 10.33], [12.28, 9.52, 5.1], [0.23, 10.34, 10.43], [4.38, 14.59, 13.63], [8.22, 3.93, 1.23], [1.54, 10.49, 5.74], [3.34, 12.55, 9.62], [2.55, 4.55, 4.53], [6.54, 6.1, 4.33], [0.58, 4.94, 2.57], [10.64, 8.55, 13.89], [14.28, 3.7, 7.71], [13.88, 9.86, 14.63], [6.55, 1.31, 14.72], [2.42, 4.19, 9.13], [8.34, 13.04, 4.82], [10.89, 3.81, 13.6], [2.38, 1.83, 1.55], [7.47, 7.88, 2.18], [8.95, 12.23, 0.7], [4.68, 1.0, 6.29], [1.97, 8.8, 7.97], [4.86, 3.64, 10.55], [9.62, 5.26, 11.62], [7.29, 10.03, 10.11], [12.37, 2.55, 1.97], [3.98, 7.85, 3.03], [12.25, 5.94, 5.35], [12.51, 13.37, 9.89]]}}, "density": {"method": "The volume that VASP's r²SCAN+rVV10 gave after the learned potential's quench.", "known_error": "It was about 4% under the measured density in 32 chalcogenide glasses and films.", "g_per_cm3": 4.61}, "thermal_conductivity": {"method": "Calculated by the harmonic theory of Allen and Feldman, in r²SCAN+rVV10 without spin, by our plane-wave PAW DFT code. That relaxed the cell's atoms again at its volume, to 0.003 eV/Å, and found its force constants by perturbation theory, at 300 eV and Γ. They were interpolated to 4×4×4 wavevectors, with the long-ranged forces of the Born charges. A mode's diffusivity sums its couplings to the others by the heat flux, and we gave that sum's delta function a Gaussian's standard deviation of 0.34 meV, which is four spacings of the lower half of the modes. The modes have Bose–Einstein statistics, and the structure is frozen at every temperature. Anharmonicity, the long free paths of sound waves, any electrons' heat and a film's interfaces are left out.", "known_error": "It usually reads low, and it failed its check on changes. For about 35 chalcogenide glasses and films at room temperature, it gave a median of about 0.75 of the measured value, and 0.6 to 1.15 for eight in ten. Most bulk selenides read about 0.7, as did Ge₂Sb₂Te₅, the best-measured film, while one laboratory's films and two Te-rich glasses mostly read high. It followed the changes among bulk Ge–Ga–Se glasses, but among like tellurides it did worse than assuming none. Other temperatures are unchecked, and many such glasses soften or crystallise below 600 K.", "at_300_k_w_per_m_k": 0.13, "along_x_y_and_z_at_300_k_w_per_m_k": [0.127, 0.121, 0.14], "by_temperature_w_per_m_k": {"100 K": 0.121, "150 K": 0.126, "200 K": 0.128, "250 K": 0.129, "300 K": 0.13, "400 K": 0.13, "500 K": 0.13, "600 K": 0.13}}, "dielectric_response": {"method": "Perturbation theory in r²SCAN+rVV10 by our DFT code, on one shifted k-point, with the ions' part from the harmonic modes at Γ. One soft mode can dominate that part in a cell.", "known_error": "These weren't checked against measurements, and defect levels in a quenched cell's gap can inflate them. In 99 chalcogenide cells the electronic constant was a median 6% above that of a method in VASP, and the static one 9%. In this cell, the program warned that the k-points may be too few for this response.", "electronic_dielectric_constant": 12.7, "static_dielectric_constant": 26.2, "mean_born_charges_e": {"As": 2.06, "S": -1.02, "Te": 0.51}}, "notes_on_the_results": {"remarks": ["One melt gave no relaxation. The relaxation stalled."]}, "run_times": ["r²SCAN+rVV10 relaxation, perturbation theory with a field and Allen–Feldman sums in our DFT code (99 atoms): 1,051 s on 16 vCPUs (Intel Xeon)."]}